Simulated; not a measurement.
{"formula": "Sc8Ge3PSe4", "space_group": "R-3m", "property": "orbital make-up of the electronic states", "method": {"name": "r²SCAN, with Löwdin's projections of the states", "program": "our DFT code", "known_error": "In our tests on 61 crystals, our DFT code and VASP agreed within 0.05 eV on a centre and 1 point on a share nine times in ten, but another choice of orbitals often changes a share by 10 to 60% of itself, and typically moves a centre by 0.1 eV, or by 0.3 for an early metal's d and 0.7 for a metal's p."}, "notes": ["Our DFT code projects the states on free atoms' orbitals, made orthogonal by Löwdin's method, and our own script averages over energy, so counts and shares are approximate.", "A shell's centre is the mean energy of the middle 80% of its filled states, over all its element's atoms, and its marks are the means around their 10% and 90% points. Its count includes its share of the bonds, so a formally empty shell has one too.", "Energies are from the Fermi level, and states are counted down to −17 eV. A shell may have gaps between its marks, so its centre is a mean and needn't be a level. Weight in a distant band can pull a mark far out, and the centre too.", "Densities of states are of both spins, and are converged to about 5%, except beside narrow peaks and in dips. Those at the Fermi level are averaged over about 0.1 eV, so beside a steep edge they take in its tail.", "The rest of the states lies in shells that aren't named, such as most elements' outer s, or in no orbital, as between the atoms. Most metals' empty p shells aren't projected on, so their neighbours' counts and shares take in part of that weight.", "The d shell of Sc is wide enough to take in part of the neighbours' states, so its weight in the filled states and at the Fermi level can be too high.", "These states are calculated without spin–orbit coupling, which would split Se 4p."], "structure": {"cell": {"a": 7.72, "c": 19.125}, "sites": [["Sc", "6c", 0, 0, 0.2459], ["Sc", "18h", 0.166, 0.834, 0.5775], ["Ge", "9d", 0.5, 0, 0.5], ["P", "3b", 0, 0, 0.5], ["Se", "3a", 0, 0, 0], ["Se", "9e", 0.5, 0, 0]], "relaxed_in": "r²SCAN", "starting_structure": "a calculated one from the Alexandria database"}, "values": {"filled_shells": {"Sc 3d": {"electrons_per_atom": 1.8, "centre_eV": -2.73, "lower_mark_eV": null, "upper_mark_eV": -0.7}, "Ge 4s": {"electrons_per_atom": 1.4, "centre_eV": -8.49, "lower_mark_eV": -9.0, "upper_mark_eV": -6.9}, "Ge 4p": {"electrons_per_atom": 3.4, "centre_eV": -1.96, "lower_mark_eV": -4.2, "upper_mark_eV": -1.0}, "P 3p": {"electrons_per_atom": 4.1, "centre_eV": -3.25, "lower_mark_eV": -4.7, "upper_mark_eV": -2.0}, "Se 4p": {"electrons_per_atom": 4.8, "centre_eV": -4.45, "lower_mark_eV": -5.6, "upper_mark_eV": -3.0}}, "states_at_the_fermi_level_per_eV_per_atom": 0.19, "mean_states_per_eV_per_atom_in_ranges_from_the_fermi_level": {"−1.5 to 0 eV": 0.34, "−0.3 to 0 eV": 0.16, "0 to 0.3 eV": 0.22, "0 to 1.5 eV": 0.52}, "shares_at_the_fermi_level_percent": {"Sc 3d": 77, "Ge 4p": 10, "Se 4p": 6, "P 3p": 1, "the rest": 5}, "states_at_the_fermi_level_per_eV_per_atom_of_its_element": {"Sc 3d": 0.29, "Ge 4s": 0.001, "Ge 4p": 0.1, "P 3p": 0.036, "Se 4p": 0.043}}, "ground_state": {"method": "r²SCAN", "program": "our DFT code", "energy_above_hull_meV_per_atom": 0, "magnetic_order": "none"}, "notes_on_the_results": {"notes": ["Part of Sc 3d lies far down, among the s bands, which pull its lower mark down to −7.3 eV, so that isn't given as a value.", "Within 1.5 eV of the Fermi level the density of states, per eV and atom and averaged over about 0.1 eV, is highest (1.07) at the upper end of that range. Within 1.5 eV of the Fermi level it is lowest (0.10) at −0.40 eV."]}, "run_times": {"this_property": ["Our DFT code, r²SCAN single point with density of states (16 atoms, 6×6×6 k-mesh, 11×11×11 k-mesh for the density of states): 37 s on 16 vCPUs (AMD EPYC)."]}}